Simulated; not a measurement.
{"formula": "La6Mg23Se", "space_group": "Fm-3m", "property": "electric field gradients and quadrupole couplings", "method": {"name": "r²SCAN", "program": "dft", "known_error": "In our tests on 74 crystals, 83 quadrupole couplings of various elements lay typically 10% from the measured ones, and within 25% four times in five, though small ones can be far off."}, "notes": ["The gradients are for atoms at rest. Vzz is the tensor's principal value of largest size. A coupling is the size of eQVzz/h, for the isotope's tabulated quadrupole moment Q (Stone, IAEA, INDC(NDS)-0833, 2021). A site's number counts its element's sites in the structure's order."], "caution": "Some of these results are doubtful; see the notes after them.", "structure": {"cell": {"a": 14.634}, "sites": [["La", "24e", 0.2919, 0, 0], ["Mg", "4a", 0, 0, 0], ["Mg", "24d", 0, 0.25, 0.25], ["Mg", "32f", 0.1227, 0.1227, 0.1227], ["Mg", "32f", 0.3274, 0.3274, 0.3274], ["Se", "4b", 0.5, 0.5, 0.5]], "relaxed_in": "r²SCAN", "starting_structure": "a guess, made by putting other elements into another crystal's structure, and relaxing or resizing it with learned potentials"}, "values": {"sites": {"La": {"Vzz_1e21_V_per_m2": 3.23, "asymmetry": 0.0, "Vzz_axis": "along ⟨100⟩ (towards a neighbouring Se)", "isotope": "139La", "quadrupole_coupling_size_MHz": 16.1, "highest_NQR_line_MHz": 3.45}, "Mg1": {"Vzz_1e21_V_per_m2": 0.0}, "Mg2": {"Vzz_1e21_V_per_m2": -0.33, "asymmetry": 0.32, "isotope": "25Mg", "quadrupole_coupling_size_MHz": 1.58, "highest_NQR_line_MHz": 0.465}, "Mg3": {"Vzz_1e21_V_per_m2": -0.25, "asymmetry": 0.0, "isotope": "25Mg", "quadrupole_coupling_size_MHz": 1.18, "highest_NQR_line_MHz": 0.354}, "Mg4": {"Vzz_1e21_V_per_m2": null}, "Se": {"Vzz_1e21_V_per_m2": 0.0}}}, "ground_state": {"method": "r²SCAN", "program": "dft", "energy_above_hull_meV_per_atom": 0, "magnetic_order": "none"}, "notes_on_the_results": {"notes": ["In 10²¹ V/m², Vzz comes out as −0.04 (asymmetry 0.00) at Mg4. That isn't given as a value, since it changes much with the k-points.", "Among the atoms of La, Vzz lies along 3 different directions.", "At Mg2 and Mg3, a coarser mesh of k-points may change the gradient by up to a quarter, or by 0.04 × 10²¹ V/m² where it is small."]}, "run_times": {"this_property": ["r²SCAN single point with electric field gradients (30 atoms, 5×5×5 k-mesh): 18 s on 16 vCPUs (Intel Xeon).", "r²SCAN single point with electric field gradients (30 atoms, 4×4×4 k-mesh): 44 s on 4 vCPUs (Intel Xeon).", "Together these used 7.7 vCPU-minutes."]}}